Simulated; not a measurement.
{"series": "On α-AlF₃(01-12) with one added AlF₃ unit, one Al atom takes one SCH₃ after another", "what_changes": "their number", "about": "These values are gathered from the members' own records, and the series may have further members that aren't given here. A pair of members is compared in the methods that have both. The methods disagree on it if two put it in opposite orders, each by more than any stated margin, and it's otherwise too close to tell if one is within that margin. Signs are counted likewise. A percentage is null where the mean size is within the margin. Agreement between methods doesn't show that they're right.", "quantities": [{"quantity": "the energy to take up the last ligand from its acid, in eV", "methods_and_checks": ["A model of a step in thermal atomic layer etching. Materials and reagents are varied systematically, so this pair needn't be a known or workable etch. Each value is the energy of its equation's right side less the left, so a large positive one is a very unfavourable step. What isn't in square brackets is a gas. Each gas is the one written molecule, though some would condense or form dimers, as those of Al and Ga do strongly. Plane-wave PAW DFT, with no zero-point terms. Learned potentials proposed the structures, r²SCAN+rVV10 converged them, and any other method is a single point on those. RPBE has no dispersion term, so can put a state that dispersion binds, as it does a large adsorbed molecule, far too high. This sort missed our check against the temperatures at which chlorosilanes and TiCl₄ begin to etch fluoride powders, which tests only an order. Over 17 cases, the energy of an atom's whole removal from one flat face in r²SCAN+rVV10 put 28 of 38 like pairs (74%) in the measured order, where the mark was 75% and chance gives 50%. Those cases rest on seven slabs, and no other ligand or sort of surface was tested. With two or more ligands on the atom, one search alone can miss a far lower form. "], "members": [{"member": "1", "note": "[surface] + CH₃SH → [Al with 1 SCH₃] + HF.", "r²SCAN+rVV10": 0.63, "HSE06-D3(BJ)": 0.44, "rev-vdW-DF2": 0.54, "RPBE": 0.84, "ωB97M-V": 0.6}, {"member": "2", "note": "[Al with 1 SCH₃] + CH₃SH → [Al with 2 SCH₃] + HF.", "r²SCAN+rVV10": 0.53, "HSE06-D3(BJ)": 0.33, "rev-vdW-DF2": 0.46, "RPBE": 0.77, "ωB97M-V": 0.51}, {"member": "3", "note": "[Al with 2 SCH₃] + CH₃SH → [Al with 3 SCH₃] + HF.", "r²SCAN+rVV10": 0.89, "HSE06-D3(BJ)": 0.71, "rev-vdW-DF2": 0.82, "RPBE": 0.95, "ωB97M-V": 0.85}], "agreement": {"margin": 0.03, "all methods but RPBE": {"on_each_member's_sign": {"agree": 3, "disagree": 0}, "on_each_pair's_order": {"agree": 3, "disagree": 0}}, "all methods": {"on_each_member's_sign": {"agree": 3, "disagree": 0}, "on_each_pair's_order": {"agree": 3, "disagree": 0}}, "HSE06-D3(BJ) against r²SCAN+rVV10": {"on_each_member's_sign": {"agree": 3, "disagree": 0}, "on_each_pair's_order": {"agree": 3, "disagree": 0}, "mean_difference": -0.19, "mean_absolute_difference_as_percent_of_the_mean_size": 27.8, "mean_absolute_difference_in_changes_between_members_as_percent_of_their_mean_size": 5.6}, "rev-vdW-DF2 against r²SCAN+rVV10": {"on_each_member's_sign": {"agree": 3, "disagree": 0}, "on_each_pair's_order": {"agree": 3, "disagree": 0}, "mean_difference": -0.0767, "mean_absolute_difference_as_percent_of_the_mean_size": 11.2, "mean_absolute_difference_in_changes_between_members_as_percent_of_their_mean_size": 5.6}, "ωB97M-V against r²SCAN+rVV10": {"on_each_member's_sign": {"agree": 3, "disagree": 0}, "on_each_pair's_order": {"agree": 3, "disagree": 0}, "mean_difference": -0.03, "mean_absolute_difference_as_percent_of_the_mean_size": 4.4, "mean_absolute_difference_in_changes_between_members_as_percent_of_their_mean_size": 5.6}, "RPBE against r²SCAN+rVV10": {"on_each_member's_sign": {"agree": 3, "disagree": 0}, "on_each_pair's_order": {"agree": 3, "disagree": 0}, "mean_difference": 0.17, "mean_absolute_difference_as_percent_of_the_mean_size": 24.9, "mean_absolute_difference_in_changes_between_members_as_percent_of_their_mean_size": 50.0}}}, {"quantity": "the energy for the atom to leave with its ligands, in eV", "methods_and_checks": ["A model of a step in thermal atomic layer etching. Materials and reagents are varied systematically, so this pair needn't be a known or workable etch. Each value is the energy of its equation's right side less the left, so a large positive one is a very unfavourable step. What isn't in square brackets is a gas. Each gas is the one written molecule, though some would condense or form dimers, as those of Al and Ga do strongly. Plane-wave PAW DFT, with no zero-point terms. Learned potentials proposed the structures, r²SCAN+rVV10 converged them, and any other method is a single point on those. RPBE has no dispersion term, so can put a state that dispersion binds, as it does a large adsorbed molecule, far too high. This sort missed our check against the temperatures at which chlorosilanes and TiCl₄ begin to etch fluoride powders, which tests only an order. Over 17 cases, the energy of an atom's whole removal from one flat face in r²SCAN+rVV10 put 28 of 38 like pairs (74%) in the measured order, where the mark was 75% and chance gives 50%. Those cases rest on seven slabs, and no other ligand or sort of surface was tested. With two or more ligands on the atom, one search alone can miss a far lower form. "], "members": [{"member": "1", "note": "[Al with 1 SCH₃] → [vacancy] + AlF₂(SCH₃).", "r²SCAN+rVV10": 3.6, "HSE06-D3(BJ)": 3.38, "rev-vdW-DF2": 3.01, "RPBE": 1.65, "ωB97M-V": 3.45}, {"member": "2", "note": "[Al with 2 SCH₃] → [vacancy] + AlF(SCH₃)₂.", "r²SCAN+rVV10": 3.85, "HSE06-D3(BJ)": 3.72, "rev-vdW-DF2": 3.3, "RPBE": 1.64, "ωB97M-V": 3.72}, {"member": "3", "note": "[Al with 3 SCH₃] → [vacancy] + Al(SCH₃)₃.", "r²SCAN+rVV10": 3.73, "HSE06-D3(BJ)": 3.67, "rev-vdW-DF2": 3.23, "RPBE": 1.47, "ωB97M-V": 3.65}], "agreement": {"margin": 0.03, "all methods but RPBE": {"on_each_member's_sign": {"agree": 3, "disagree": 0}, "on_each_pair's_order": {"agree": 3, "disagree": 0}}, "all methods": {"on_each_member's_sign": {"agree": 3, "disagree": 0}, "on_each_pair's_order": {"agree": 1, "disagree": 1, "too_close_to_tell": 1}}, "HSE06-D3(BJ) against r²SCAN+rVV10": {"on_each_member's_sign": {"agree": 3, "disagree": 0}, "on_each_pair's_order": {"agree": 3, "disagree": 0}, "mean_difference": -0.137, "mean_absolute_difference_as_percent_of_the_mean_size": 3.7, "mean_absolute_difference_in_changes_between_members_as_percent_of_their_mean_size": 64.0}, "rev-vdW-DF2 against r²SCAN+rVV10": {"on_each_member's_sign": {"agree": 3, "disagree": 0}, "on_each_pair's_order": {"agree": 3, "disagree": 0}, "mean_difference": -0.547, "mean_absolute_difference_as_percent_of_the_mean_size": 14.7, "mean_absolute_difference_in_changes_between_members_as_percent_of_their_mean_size": 36.0}, "ωB97M-V against r²SCAN+rVV10": {"on_each_member's_sign": {"agree": 3, "disagree": 0}, "on_each_pair's_order": {"agree": 3, "disagree": 0}, "mean_difference": -0.12, "mean_absolute_difference_as_percent_of_the_mean_size": 3.2, "mean_absolute_difference_in_changes_between_members_as_percent_of_their_mean_size": 28.0}, "RPBE against r²SCAN+rVV10": {"on_each_member's_sign": {"agree": 3, "disagree": 0}, "on_each_pair's_order": {"agree": 1, "disagree": 1, "too_close_to_tell": 1}, "mean_difference": -2.14, "mean_absolute_difference_as_percent_of_the_mean_size": 57.4, "mean_absolute_difference_in_changes_between_members_as_percent_of_their_mean_size": 124.0}}}, {"quantity": "the energy of the whole removal from this site, in eV", "methods_and_checks": ["A model of a step in thermal atomic layer etching. Materials and reagents are varied systematically, so this pair needn't be a known or workable etch. Each value is the energy of its equation's right side less the left, so a large positive one is a very unfavourable step. What isn't in square brackets is a gas. Each gas is the one written molecule, though some would condense or form dimers, as those of Al and Ga do strongly. Plane-wave PAW DFT, with no zero-point terms. Learned potentials proposed the structures, r²SCAN+rVV10 converged them, and any other method is a single point on those. RPBE has no dispersion term, so can put a state that dispersion binds, as it does a large adsorbed molecule, far too high. This sort missed our check against the temperatures at which chlorosilanes and TiCl₄ begin to etch fluoride powders, which tests only an order. Over 17 cases, the energy of an atom's whole removal from one flat face in r²SCAN+rVV10 put 28 of 38 like pairs (74%) in the measured order, where the mark was 75% and chance gives 50%. Those cases rest on seven slabs, and no other ligand or sort of surface was tested. With two or more ligands on the atom, one search alone can miss a far lower form. "], "members": [{"member": "1", "note": "[surface] + CH₃SH → [vacancy] + AlF₂(SCH₃) + HF.", "r²SCAN+rVV10": 4.23, "HSE06-D3(BJ)": 3.82, "rev-vdW-DF2": 3.55, "RPBE": 2.49, "ωB97M-V": 4.05}, {"member": "2", "note": "[surface] + 2 CH₃SH → [vacancy] + AlF(SCH₃)₂ + 2 HF.", "r²SCAN+rVV10": 5.0, "HSE06-D3(BJ)": 4.49, "rev-vdW-DF2": 4.31, "RPBE": 3.25, "ωB97M-V": 4.83}, {"member": "3", "note": "[surface] + 3 CH₃SH → [vacancy] + Al(SCH₃)₃ + 3 HF.", "r²SCAN+rVV10": 5.78, "HSE06-D3(BJ)": 5.14, "rev-vdW-DF2": 5.06, "RPBE": 4.04, "ωB97M-V": 5.61}], "agreement": {"margin": 0.03, "all methods but RPBE": {"on_each_member's_sign": {"agree": 3, "disagree": 0}, "on_each_pair's_order": {"agree": 3, "disagree": 0}}, "all methods": {"on_each_member's_sign": {"agree": 3, "disagree": 0}, "on_each_pair's_order": {"agree": 3, "disagree": 0}}, "HSE06-D3(BJ) against r²SCAN+rVV10": {"on_each_member's_sign": {"agree": 3, "disagree": 0}, "on_each_pair's_order": {"agree": 3, "disagree": 0}, "mean_difference": -0.52, "mean_absolute_difference_as_percent_of_the_mean_size": 10.4, "mean_absolute_difference_in_changes_between_members_as_percent_of_their_mean_size": 14.8}, "rev-vdW-DF2 against r²SCAN+rVV10": {"on_each_member's_sign": {"agree": 3, "disagree": 0}, "on_each_pair's_order": {"agree": 3, "disagree": 0}, "mean_difference": -0.697, "mean_absolute_difference_as_percent_of_the_mean_size": 13.9, "mean_absolute_difference_in_changes_between_members_as_percent_of_their_mean_size": 2.6}, "ωB97M-V against r²SCAN+rVV10": {"on_each_member's_sign": {"agree": 3, "disagree": 0}, "on_each_pair's_order": {"agree": 3, "disagree": 0}, "mean_difference": -0.173, "mean_absolute_difference_as_percent_of_the_mean_size": 3.5, "mean_absolute_difference_in_changes_between_members_as_percent_of_their_mean_size": 0.6}, "RPBE against r²SCAN+rVV10": {"on_each_member's_sign": {"agree": 3, "disagree": 0}, "on_each_pair's_order": {"agree": 3, "disagree": 0}, "mean_difference": -1.74, "mean_absolute_difference_as_percent_of_the_mean_size": 34.8, "mean_absolute_difference_in_changes_between_members_as_percent_of_their_mean_size": 0.6}}}, {"quantity": "the energy of the whole removal from the bulk crystal, in eV", "methods_and_checks": ["A model of a step in thermal atomic layer etching. Materials and reagents are varied systematically, so this pair needn't be a known or workable etch. Each value is the energy of its equation's right side less the left, so a large positive one is a very unfavourable step. What isn't in square brackets is a gas. Each gas is the one written molecule, though some would condense or form dimers, as those of Al and Ga do strongly. Plane-wave PAW DFT, with no zero-point terms. Learned potentials proposed the structures, r²SCAN+rVV10 converged them, and any other method is a single point on those. RPBE has no dispersion term, so can put a state that dispersion binds, as it does a large adsorbed molecule, far too high. This sort missed our check against the temperatures at which chlorosilanes and TiCl₄ begin to etch fluoride powders, which tests only an order. Over 17 cases, the energy of an atom's whole removal from one flat face in r²SCAN+rVV10 put 28 of 38 like pairs (74%) in the measured order, where the mark was 75% and chance gives 50%. Those cases rest on seven slabs, and no other ligand or sort of surface was tested. With two or more ligands on the atom, one search alone can miss a far lower form. "], "members": [{"member": "1", "note": "[Al's share of the crystal] + CH₃SH → AlF₂(SCH₃) + HF.", "r²SCAN+rVV10": 4.15, "HSE06-D3(BJ)": 3.77, "rev-vdW-DF2": 3.53, "RPBE": 2.49, "ωB97M-V": 3.98}, {"member": "2", "note": "[Al's share of the crystal] + 2 CH₃SH → AlF(SCH₃)₂ + 2 HF.", "r²SCAN+rVV10": 4.92, "HSE06-D3(BJ)": 4.43, "rev-vdW-DF2": 4.29, "RPBE": 3.25, "ωB97M-V": 4.77}, {"member": "3", "note": "[Al's share of the crystal] + 3 CH₃SH → Al(SCH₃)₃ + 3 HF.", "r²SCAN+rVV10": 5.7, "HSE06-D3(BJ)": 5.09, "rev-vdW-DF2": 5.04, "RPBE": 4.04, "ωB97M-V": 5.55}], "agreement": {"margin": 0.03, "all methods but RPBE": {"on_each_member's_sign": {"agree": 3, "disagree": 0}, "on_each_pair's_order": {"agree": 3, "disagree": 0}}, "all methods": {"on_each_member's_sign": {"agree": 3, "disagree": 0}, "on_each_pair's_order": {"agree": 3, "disagree": 0}}, "HSE06-D3(BJ) against r²SCAN+rVV10": {"on_each_member's_sign": {"agree": 3, "disagree": 0}, "on_each_pair's_order": {"agree": 3, "disagree": 0}, "mean_difference": -0.493, "mean_absolute_difference_as_percent_of_the_mean_size": 10.0, "mean_absolute_difference_in_changes_between_members_as_percent_of_their_mean_size": 14.8}, "rev-vdW-DF2 against r²SCAN+rVV10": {"on_each_member's_sign": {"agree": 3, "disagree": 0}, "on_each_pair's_order": {"agree": 3, "disagree": 0}, "mean_difference": -0.637, "mean_absolute_difference_as_percent_of_the_mean_size": 12.9, "mean_absolute_difference_in_changes_between_members_as_percent_of_their_mean_size": 2.6}, "ωB97M-V against r²SCAN+rVV10": {"on_each_member's_sign": {"agree": 3, "disagree": 0}, "on_each_pair's_order": {"agree": 3, "disagree": 0}, "mean_difference": -0.157, "mean_absolute_difference_as_percent_of_the_mean_size": 3.2, "mean_absolute_difference_in_changes_between_members_as_percent_of_their_mean_size": 1.3}, "RPBE against r²SCAN+rVV10": {"on_each_member's_sign": {"agree": 3, "disagree": 0}, "on_each_pair's_order": {"agree": 3, "disagree": 0}, "mean_difference": -1.66, "mean_absolute_difference_as_percent_of_the_mean_size": 33.8, "mean_absolute_difference_in_changes_between_members_as_percent_of_their_mean_size": 0.6}}}]}